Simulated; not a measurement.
{"material": "amorphous In₅₄Zn₃₃Ga₁₃ oxide", "family": "amorphous oxide semiconductors", "design": {"base": "In", "second": "Zn", "second_percent": 33, "third": "Ga", "third_percent": 13, "fourth": null, "fourth_percent": 0}, "nominal_atomic_percent": {"Ga": 5.57, "In": 23.13, "O": 57.17, "Zn": 14.13}, "method": "One cell of this glass, which learned potentials quenched from the melt and DFT then relaxed. One cell's values scatter about the glass's. Springs kept the hot anions from pairing. So fast a quench leaves more disorder than a real glass has, and the composition may really crystallise or unmix. VASP then calculated the cells in r²SCAN+rVV10 at one k-point, without spin. A cell counts as relaxed if no force is over 0.15 eV/Å. A learned potential proposes how the ions follow a strain or a field, and directions in which it slides are pinned. That can leave one cell's modulus a fifth too high. The moduli are Voigt's averages, an upper bound. Neighbours are counted within 1.32 times the cation's usual distance to its three nearest anions, and their means are over the cations. The mean bond length averages each kind of bond's median. The formation energy is from the elements' crystals and molecules, whose runs had their own cutoff and k-meshes, with no correction. The electrons' responses are plain r²SCAN's. The spectrum is of independent electrons on a finer mesh, with the empty bands raised by HSE06's shift. Tauc's line is fitted where α is 30,000 to 200,000 per cm, and no gap is given where it ends well below the cells' lowest transitions. The index is at 633 nm, from ε∞ in a finite field, with that spectrum's dispersion.", "check_against_measurements": {"summary": "Against measurements on dense films and bulk glasses of oxides and oxynitrides, this method's mean error, and its root-mean-square error in a change, were: density 1% low and 5% (45 cases); Young's modulus 18% low and 21% (29 cases); index 1% high and 3% (34 cases); dielectric constant κ 3% low and 37% (76 cases); Tauc gap 13% low and 23% (31 cases, and 1 with no value). Over amorphous materials of all sorts, they were 1% high and 2% for 50 bond lengths, and 1% high and 13% for 53 coordination numbers. No formation energy or thermal conductivity was compared.", "properties": {"density": {"bar": "met", "least_change_taken_as_resolved": "12%"}, "Young's modulus": {"bar": "missed, with an error in a change of 21% (23% among films), against a bar of 11% and 64% for predicting no change", "least_change_taken_as_resolved": "26%"}, "refractive index": {"bar": "missed, with an error in a change of 4.1% among films, against a bar of 3.5% and 19% for predicting no change", "least_change_taken_as_resolved": "7%"}, "dielectric constant κ": {"bar": "missed, with an error in a change of 37% (45% among films), against a bar of 15% and 90% for predicting no change", "least_change_taken_as_resolved": "57%"}, "mean bond length": {"bar": "missed, with an error in a change of 2.7% among films, against a bar of 2% and 22% for predicting no change", "least_change_taken_as_resolved": "4%"}, "mean coordination number": {"bar": "missed, with an error in a change of 13% (15% among films), against a bar of 10% and 69% for predicting no change", "least_change_taken_as_resolved": "17%"}}}, "atoms_in_the_cell": {"Ga": 6, "In": 22, "O": 56, "Zn": 14}, "density_g_per_cm3": 6.388, "youngs_modulus_gpa": 108.277, "mean_coordination": 5.024, "mean_bond_length_angstrom": 2.083, "formation_energy_ev_per_atom": -1.748, "bulk_modulus_gpa": 95.193, "shear_modulus_gpa": 41.314, "failures": [], "structure_from_the_learned_potential": {"cubic_cell_side_angstrom": 10.764, "positions_angstrom": {"Ga": [[5.181, 10.398, 8.751], [0.269, 10.174, 4.854], [7.597, 6.579, 6.78], [7.972, 5.442, 3.969], [6.97, 8.345, 3.043], [2.203, 8.076, 3.172]], "In": [[9.222, 6.525, 1.063], [9.64, 0.716, 9.714], [7.8, 8.619, 9.769], [4.214, 7.279, 8.69], [2.414, 3.401, 4.269], [4.214, 0.123, 3.171], [10.098, 8.668, 7.516], [6.205, 2.723, 3.381], [4.325, 1.187, 6.245], [0.735, 2.184, 6.931], [0.949, 1.356, 1.836], [7.943, 2.93, 6.604], [5.924, 5.449, 0.437], [9.551, 2.239, 3.977], [0.423, 3.667, 9.937], [7.696, 10.286, 6.176], [4.565, 5.684, 3.287], [3.724, 2.757, 1.24], [5.24, 4.646, 6.549], [4.858, 8.637, 5.648], [2.215, 6.759, 6.015], [2.702, 6.085, 0.716]], "O": [[9.86, 8.022, 10.602], [9.487, 9.291, 5.585], [1.316, 5.2, 4.875], [4.401, 4.194, 4.69], [4.512, 6.776, 1.525], [5.384, 4.128, 2.001], [3.516, 7.286, 4.34], [5.573, 8.751, 9.537], [9.984, 3.297, 5.852], [2.809, 1.765, 2.987], [2.643, 2.455, 6.121], [0.486, 3.137, 3.109], [2.966, 8.149, 10.383], [0.4, 6.89, 7.034], [5.775, 6.819, 6.597], [0.285, 10.453, 0.664], [4.333, 5.576, 9.85], [1.363, 5.735, 9.975], [6.607, 6.511, 3.311], [7.432, 4.859, 7.49], [3.576, 10.19, 5.071], [8.823, 8.265, 2.659], [3.304, 8.308, 7.121], [3.527, 0.364, 8.19], [0.866, 0.127, 6.388], [0.899, 8.456, 4.433], [5.486, 1.231, 4.548], [5.819, 0.849, 9.893], [8.807, 6.371, 5.363], [5.304, 1.426, 1.834], [2.65, 3.29, 10.164], [6.967, 3.77, 10.481], [6.736, 8.958, 4.775], [8.297, 1.287, 5.41], [5.72, 2.698, 7.264], [7.178, 4.03, 4.82], [3.484, 5.573, 7.286], [0.892, 9.206, 8.76], [10.573, 0.424, 3.436], [0.83, 4.092, 7.907], [1.239, 6.881, 2.115], [9.49, 4.804, 10.595], [8.094, 2.456, 2.53], [8.402, 7.509, 8.079], [2.746, 4.537, 2.235], [5.892, 9.452, 2.015], [7.312, 6.967, 0.3], [5.773, 10.26, 7.006], [8.219, 10.365, 0.256], [0.643, 1.553, 8.906], [10.224, 2.269, 0.456], [9.363, 5.351, 2.759], [8.676, 10.152, 8.253], [2.689, 0.862, 0.528], [3.001, 9.376, 2.17], [8.496, 2.436, 8.622]], "Zn": [[6.491, 2.423, 9.128], [9.639, 9.478, 1.385], [9.76, 7.763, 4.342], [0.802, 7.525, 9.656], [6.547, 0.326, 0.894], [2.033, 9.742, 0.299], [2.66, 4.644, 8.719], [2.519, 1.417, 9.481], [8.585, 3.302, 0.921], [8.277, 4.497, 9.16], [0.631, 5.15, 2.984], [2.166, 9.883, 7.458], [4.553, 8.601, 0.865], [10.689, 5.092, 6.391]]}}, "structure_relaxed_by_dft": {"cubic_cell_side_angstrom": 10.733, "positions_angstrom": {"Ga": [[5.166, 10.366, 8.737], [0.264, 10.132, 4.83], [7.572, 6.565, 6.767], [7.955, 5.399, 3.962], [6.953, 8.304, 3.01], [2.191, 8.043, 3.137]], "In": [[9.242, 6.534, 1.072], [9.625, 0.716, 9.703], [7.785, 8.613, 9.766], [4.216, 7.245, 8.635], [2.402, 3.386, 4.266], [4.206, 0.1, 3.147], [10.058, 8.669, 7.515], [6.173, 2.712, 3.391], [4.307, 1.169, 6.224], [0.717, 2.19, 6.909], [0.963, 1.352, 1.823], [7.92, 2.902, 6.599], [5.922, 5.455, 0.445], [9.523, 2.218, 3.959], [0.416, 3.67, 9.906], [7.656, 10.241, 6.137], [4.548, 5.661, 3.278], [3.728, 2.751, 1.229], [5.223, 4.615, 6.529], [4.83, 8.603, 5.616], [2.185, 6.75, 5.989], [2.695, 6.064, 0.693]], "O": [[9.841, 8.026, 10.557], [9.453, 9.254, 5.572], [1.299, 5.191, 4.861], [4.393, 4.152, 4.67], [4.49, 6.769, 1.52], [5.37, 4.121, 1.992], [3.504, 7.254, 4.314], [5.546, 8.717, 9.543], [9.934, 3.293, 5.823], [2.81, 1.752, 2.984], [2.639, 2.453, 6.126], [0.493, 3.108, 3.11], [2.94, 8.101, 10.317], [0.39, 6.893, 7.036], [5.742, 6.804, 6.592], [0.291, 10.443, 0.637], [4.348, 5.553, 9.804], [1.358, 5.707, 9.926], [6.591, 6.47, 3.297], [7.405, 4.841, 7.474], [3.537, 10.152, 5.047], [8.82, 8.233, 2.66], [3.282, 8.281, 7.091], [3.52, 0.363, 8.159], [0.856, 0.144, 6.357], [0.906, 8.406, 4.427], [5.488, 1.19, 4.546], [5.799, 0.852, 9.883], [8.803, 6.318, 5.364], [5.293, 1.43, 1.841], [2.649, 3.287, 10.127], [6.954, 3.78, 10.458], [6.715, 8.902, 4.754], [8.277, 1.27, 5.388], [5.7, 2.673, 7.254], [7.135, 4.012, 4.837], [3.465, 5.551, 7.24], [0.889, 9.219, 8.746], [10.522, 0.389, 3.389], [0.802, 4.09, 7.874], [1.202, 6.857, 2.076], [9.469, 4.821, 10.574], [8.058, 2.458, 2.534], [8.365, 7.498, 8.073], [2.731, 4.532, 2.227], [5.862, 9.433, 2.017], [7.3, 6.984, 0.36], [5.75, 10.196, 6.987], [8.208, 10.352, 0.288], [0.642, 1.554, 8.881], [10.201, 2.283, 0.47], [9.338, 5.307, 2.742], [8.635, 10.144, 8.241], [2.705, 0.858, 0.517], [2.979, 9.347, 2.133], [8.491, 2.436, 8.615]], "Zn": [[6.471, 2.429, 9.126], [9.631, 9.488, 1.426], [9.74, 7.715, 4.346], [0.805, 7.501, 9.606], [6.548, 0.349, 0.915], [2.023, 9.71, 0.243], [2.66, 4.613, 8.667], [2.516, 1.416, 9.438], [8.567, 3.322, 0.938], [8.265, 4.498, 9.137], [0.631, 5.124, 2.967], [2.155, 9.86, 7.422], [4.551, 8.581, 0.823], [10.615, 5.098, 6.368]]}}, "run_times": ["melt and quench on the learned potential PET-MAD-S 1.6 (with VASP's single points, to correct its pressure), 6 runs (98 to 103 atoms): 1,832 to 4,490 s each on 16 vCPUs (AMD EPYC, Intel Xeon).", "r²SCAN+rVV10 relaxation in VASP, 6 runs (98 to 103 atoms): 847 to 5,739 s each on 16 vCPUs (AMD EPYC, Intel Xeon).", "r²SCAN response to a field in VASP, 4 runs (98 to 103 atoms): 2,328 to 3,989 s each on 16 vCPUs (AMD EPYC, Intel Xeon).", "r²SCAN+rVV10 force constants in VASP, 4 runs (98 to 103 atoms): 1,825 to 2,301 s each on 16 vCPUs (AMD EPYC, Intel Xeon).", "r²SCAN+rVV10 elastic constants in VASP, 6 runs (98 to 103 atoms): 2,676 to 4,328 s each on 16 vCPUs (AMD EPYC, Intel Xeon).", "HSE06 levels in VASP, 4 runs (98 to 103 atoms): 202 to 414 s each on 16 vCPUs (AMD EPYC, Intel Xeon).", "r²SCAN optical spectrum in VASP, 4 runs (98 to 103 atoms): 1,701 to 2,249 s each on 16 vCPUs (AMD EPYC)."]}